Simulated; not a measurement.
{"formula": "Sr5Ga6O14", "space_group": "P2_1/c", "property": "infrared spectrum", "method": {"name": "r²SCAN, from the harmonic vibrations at Γ and the Born charges", "program": "dft", "known_error": "In our tests of r²SCAN on 200 measured infrared and Raman lines of 41 crystals, half of the frequencies were within 1.6% and nine in ten within 7%, soft ones worst, but no intensity was compared with a measurement."}, "notes": ["By symmetry, the optical modes are 36Ag + 36Bg, seen in Raman spectra alone; and 38Au + 37Bu, seen in infrared spectra alone.", "The lines are at their harmonic, transverse frequencies. Stability away from Γ wasn't calculated. Only some are described one by one, mostly the strongest. Intensities are areas, averaged over directions and for a mole of the formula as it's written. A relative one has the largest as 100, and is null where symmetry forbids the line. Brackets give the direction of the field that is absorbed. Only the main shares of the kinetic energy are given. A line with no motion named may still stretch bonds.", "The remaining notes are on the crystal's structure and ground state.", "The measured crystal that matches it was made under high pressure, and may be only metastable at normal pressure.", "The gap in r²SCAN is typically 20 to 30% too narrow, by our tests."], "caution": "Some of these results are doubtful; see the notes after them.", "values": {"infrared_active_lines": 75, "strongest_line_cm-1": 515, "its_intensity_km_per_mol": 1756, "total_intensity_km_per_mol": 13539, "highest_polar_longitudinal_frequency_cm-1": 766, "lines": [{"frequency_cm-1": 48, "symmetry": "Bg", "relative_intensity": null, "raman_active": true, "kinetic_energy": "Ga 45%, Sr 29%, O 26%"}, {"frequency_cm-1": 264, "symmetry": "Au (∥ b)", "relative_intensity": 33, "raman_active": false, "kinetic_energy": "O 57%, Ga 36%"}, {"frequency_cm-1": 275, "symmetry": "Bu (⊥ b)", "relative_intensity": 58, "raman_active": false, "kinetic_energy": "O 68%, Ga 25%"}, {"frequency_cm-1": 480, "symmetry": "Bu (⊥ b)", "relative_intensity": 26, "raman_active": false, "kinetic_energy": "O 83%, Ga 16%", "motion": "stretches Ga–O"}, {"frequency_cm-1": 515, "symmetry": "Bu (⊥ b)", "relative_intensity": 100, "raman_active": false, "kinetic_energy": "O 72%, Ga 28%", "motion": "stretches Ga–O"}, {"frequency_cm-1": 600, "symmetry": "Au (∥ b)", "relative_intensity": 89, "raman_active": false, "kinetic_energy": "O 87%", "motion": "stretches Ga–O"}, {"frequency_cm-1": 601, "symmetry": "Bu (⊥ b)", "relative_intensity": 48, "raman_active": false, "kinetic_energy": "O 88%", "motion": "stretches Ga–O"}, {"frequency_cm-1": 630, "symmetry": "Bu (⊥ b)", "relative_intensity": 49, "raman_active": false, "kinetic_energy": "O 89%", "motion": "stretches Ga–O"}, {"frequency_cm-1": 640, "symmetry": "Bu (⊥ b)", "relative_intensity": 30, "raman_active": false, "kinetic_energy": "O 87%", "motion": "stretches Ga–O"}, {"frequency_cm-1": 765, "symmetry": "Ag", "relative_intensity": null, "raman_active": true, "kinetic_energy": "O 93%", "motion": "stretches Ga–O"}], "all_absorbing_lines_cm-1": [60, 61, 68, 70, 81, 86, 90, 95, 103, 108, 113, 117, 122, 129, 134, 136, 139, 152, 153, 159, 168, 174, 180, 180, 189, 191, 196, 201, 202, 208, 210, 221, 226, 230, 233, 244, 245, 246, 264, 273, 275, 289, 294, 304, 308, 337, 341, 350, 387, 390, 410, 452, 454, 480, 480, 488, 499, 504, 515, 518, 523, 600, 601, 623, 630, 640, 641, 655, 655, 678, 704, 707, 717, 756, 758], "their_relative_intensities": [0, 0, 2, 2, 4, 5, 0, 0, 6, 1, 1, 0, 0, 5, 1, 0, 3, 7, 1, 0, 4, 0, 2, 1, 1, 6, 1, 6, 0, 1, 2, 19, 3, 4, 14, 7, 21, 21, 33, 3, 58, 2, 11, 7, 1, 23, 20, 12, 2, 0, 6, 7, 5, 26, 0, 6, 6, 5, 100, 6, 2, 89, 48, 3, 49, 30, 6, 6, 26, 0, 6, 6, 3, 3, 6]}, "structure": {"cell": {"a": 8.155, "b": 8.191, "c": 10.895, "beta": 92.34}, "sites": [["Sr", "2a", 0, 0, 0], ["Sr", "4e", 0.1594, 0.09, 0.469], ["Sr", "4e", 0.4083, 0.7477, 0.0026], ["Ga", "4e", 0.1043, 0.7286, 0.7394], ["Ga", "4e", 0.2688, 0.0862, 0.753], ["Ga", "4e", 0.3867, 0.0597, 0.2122], ["O", "4e", 0.1015, 0.1816, 0.8378], ["O", "4e", 0.1058, 0.7208, 0.9056], ["O", "4e", 0.1631, 0.5774, 0.1618], ["O", "4e", 0.228, 0.5819, 0.6514], ["O", "4e", 0.3369, 0.2381, 0.6387], ["O", "4e", 0.4133, 0.0586, 0.3772], ["O", "4e", 0.4243, 0.0104, 0.8654]], "relaxed_in": "r²SCAN", "starting_structure": "a measured one from the Crystallography Open Database"}, "ground_state": {"method": "r²SCAN", "program": "dft", "energy_above_hull_meV_per_atom": 4, "magnetic_order": "none"}, "notes_on_the_results": {"notes": ["The second strongest line, at 600 cm⁻¹, is 89% as strong as the strongest, so a small error could make them change places.", "The Born charges, as means over directions and each element's atoms, are 2.48 for Sr, 2.63 for Ga and −2.01 for O."]}, "run_times": {"this_property": ["r²SCAN DFPT Γ-point phonons, permittivity and Born charges with their ground state (50 atoms, 18 k-points, 32-point k-mesh for the field's response in a reduced basis): 51 min on 16 vCPUs (AMD EPYC)."]}}